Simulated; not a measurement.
{"formula": "NaBi2PaS6", "space_group": "R3", "property": "Bader charges", "method": {"name": "r²SCAN+rVV10, with Bader's analysis of the density", "program": "our DFT code", "known_error": "In our tests on over 100 crystals, our DFT code's and VASP's mean charges of an element differed by 0.01 e in the median, and by about 0.3 e at most, in perchlorates, where our DFT code's match a calculation with all the electrons."}, "notes": ["A Bader charge is not an oxidation state: in a salt it's usually smaller, and in an alloy it also counts how the atoms share the space.", "Our own script averages the atoms' charges, and gives any maximum of the density on a bond between two like atoms of a non-metal or metalloid to those atoms.", "The values leave out spin–orbit coupling.", "The remaining notes are on the crystal's structure and ground state.", "Few compounds of Pa have been made, so a missing competing phase is likelier than usual.", "Without spin–orbit coupling, the gap in r²SCAN+rVV10 of a compound of Pb, Bi or Po can be far wider than the real one, as it is in PbTe and Bi₂Te₃.", "With spin–orbit coupling a gap in r²SCAN+rVV10 is usually too narrow, so it needn't be nearer the real one than the gap without."], "values": {"mean_charges_e": {"Na": 0.86, "Bi": 1.43, "Pa": 2.35, "S": -1.01}, "mean_basin_volumes_Å3": {"Na": 9.2, "Bi": 22.7, "Pa": 18.9, "S": 31.5}}, "structure": {"cell": {"a": 6.997, "c": 18.564}, "sites": [["Na", "3a", 0, 0, 0], ["Bi", "3a", 0, 0, 0.2009], ["Bi", "3a", 0, 0, 0.707], ["Pa", "3a", 0, 0, 0.5097], ["S", "9b", 0.0067, 0.3671, 0.7707], ["S", "9b", 0.0417, 0.6683, 0.2683]], "relaxed_in": "r²SCAN+rVV10", "starting_structure": "a calculated one from the Alexandria database"}, "ground_state": {"method": "r²SCAN+rVV10", "program": "our DFT code", "energy_above_hull_meV_per_atom": 41, "magnetic_order": "none"}, "run_times": {"this_property": ["Our DFT code, r²SCAN+rVV10 single point with Bader charges (10 atoms, 162 k-points): 52 s on 4 vCPUs (Intel Xeon)."]}}